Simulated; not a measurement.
{"formula": "YF3", "space_group": "P-3c1", "property": "point defect", "of": {"defect": "S on F's site", "site": ["F", "2a", 0, 0, 0.25]}, "method": {"name": "r²SCAN supercell at one k-point, searched from several starting structures in PBEsol, corrected for its size, and set against HSE06's band edges", "program": "VASP 6.6.1, with our DFT code for the band edges and the permittivity, and pydefect 0.10.1 for the correction", "known_error": "Twenty-four acceptors' levels were 0.26 eV from measured ones on average, and mostly too deep; formation energies were 0.5 eV off for Schottky and Frenkel pairs, nearly all in halides, and a like calculation of neutral oxygen vacancies was 0.8 eV off."}, "notes": ["Only the nearest neighbours are listed, so longer bonds may be left out.", "The remaining notes are on the crystal's structure and ground state.", "A real form can lie above another if it is made at high pressure or temperature. DFT can also misrank two forms, as r²SCAN puts rutile above anatase, and hcp Co above bcc.", "The gap of a halide in r²SCAN is typically 25 to 35% too narrow, by our tests."], "caution": "Some of these results are doubtful; see the notes after them.", "structure": {"cell": {"a": 6.765, "c": 6.95}, "sites": [["Y", "6f", 0.3458, 0, 0.25], ["F", "2a", 0, 0, 0.25], ["F", "4d", "1/3", "2/3", 0.1822], ["F", "12g", 0.0675, 0.3742, 0.9211]], "relaxed_in": "r²SCAN", "starting_structure": "a calculated one from the Materials Project"}, "values": {"stable_charges": null, "transition_levels": null, "formation_energy_with_fermi_level_at_valence_band_top_eV": null, "formation_energy_with_fermi_level_in_mid_gap_eV": null}, "ground_state": {"method": "r²SCAN", "program": "our DFT code", "energy_above_hull_meV_per_atom": 27, "magnetic_order": "none"}, "notes_on_the_results": {"notes": ["Charges from +3 to −1 were calculated, in a supercell of 72 atoms whose images lie 9.7 Å apart. There, at one mean-value k-point, away from Γ, VASP relaxed 18 defect structures with PBEsol, and then, with r²SCAN, the best at each charge that the defect held. A relaxation stops, often at its first step in the second functional, once it is predicted to gain under 4 meV more in the first or 8 meV in the second, and that gain is counted. One that runs out of steps may have up to 50 meV left. The size correction (after Kumagai and Oba) uses a static permittivity of 12.5 to 14.4 by axis. Of two sites it is on the one that is lowest at a charge of −1, by 0.23 eV in PBEsol. Its other charges were started only there, and on another site its levels may differ.", "The band edges are HSE06's, by our DFT code, 10.0 eV apart. Aligned by the mean electrostatic potential, HSE06's valence-band top lies 1.08 eV below r²SCAN's, and its conduction-band bottom 0.48 eV above r²SCAN's, whose gap is 8.46 eV with the supercell's settings. Unless it is said below, a deep level stays put while those edges move, so its depth changes by that edge's shift.", "The defect's levels aren't settled, since at a charge of +3 the whole cell rearranged. Started from the same rearrangement, the perfect supercell gains nothing that matters in PBEsol, so the rearrangement is the defect's own, and reaches too far for this cell.", "The study goes on without counting those runs of the defect, so none of the numbers below is settled. That leaves no calculated state at a charge of +3, though one there may be stable. It may lie far lower, so any formation energy below may be far too high, and any charge beyond those that were calculated is a guess. As the Fermi level rises through the gap, the defect's charge goes from +2 to +1, then 0, then −1. (+2/+1) lies 3.22 eV above the valence-band top and 6.80 eV below the conduction-band bottom. (+1/0) lies 3.24 eV above the valence-band top and 6.78 eV below the conduction-band bottom. (0/−1) lies 4.54 eV above the valence-band top and 5.48 eV below the conduction-band bottom. A missing state could only deepen the acceptor level.", "At a charge of −1, it has 3 Y at 2.51 Å and 6 F at 2.87 Å, where F had 3 Y at 2.34 Å and 6 F at 2.62 Å. At a charge of 0, with one unpaired electron and 81% of the atoms' spin on one S, it has 3 Y at 2.59 to 2.62 Å and 6 F at 2.77 to 2.80 Å, where F had 3 Y at 2.34 Å and 6 F at 2.62 Å. At a charge of +1, it has 4 F at 1.92 to 2.71 Å, where F had 3 Y at 2.34 Å and 6 F at 2.62 Å (of which 3 Y are now 2.54 to 2.71 Å away and 2 F are now 2.91 to 2.94 Å away), and 2 F atoms have moved 0.7 to 0.8 Å towards the defect's site. At a charge of +2, with one unpaired electron and 62% of the atoms' spin on one S, it has 3 F at 1.82 to 2.75 Å, where F had 3 Y at 2.34 Å and 6 F at 2.62 Å (of which 3 Y are now 2.61 to 3.21 Å away and 3 F are now 2.85 to 3.30 Å away), and lies 1.3 Å off the site.", "Formation energy, not settled: 2.65 eV with the Fermi level in mid-gap (−3.33 eV at the valence-band top and −2.36 eV at the conduction-band bottom), under the conditions of growth that favour the defect most, with chemical potentials, counted from the elements at 0 K, of 0.00 eV for S and −3.89 eV for F, in equilibrium with elemental S and solid YSF from the Materials Project. Where the energy is below zero, the defect would form until it had moved the Fermi level.", "At a charge of 0 the defect can capture an electron from the conduction-band bottom, which frees 5.48 eV. Its luminescence isn't settled, since its levels aren't, so these numbers are only for information. The atoms then move, by 3.2 amu^½ Å in mass-weighted distance, and give 1.26 eV to phonons, so the emission peaks at 4.22 eV. Of that relaxation, 0.62 eV is the correction for the cell's size, mostly for the ions' polarisation beyond it. The motion and its forces are only those within the cell. By the forces that set off that motion, the phonons' mean energy is 44 meV, and so the Huang–Rhys factor is 29. That makes the band 0.56 eV wide at half its height in the cold, and 0.67 eV at 300 K. The two states' parabolas cross 3.5 eV up, which is the classical barrier to capture without light. Any error in HSE06's gap passes into these energies.", "It didn't settle on every site, so a lower one may have been missed.", "These further numbers aren't settled. A state at a charge of +3 isn't counted, since the whole cell rearranged. If it is counted, then by r²SCAN's own states, at +3, +2, +1, 0 and −1, (+3/0) lies 3.36 eV above the valence-band top.", "The remaining notes are on the crystal's structure and ground state.", "The crystal lies 27 meV per atom above another structure of this formula, a measured one (COD 4124705) in space group Pnma."]}, "run_times": {"this_property": ["Our DFT code, r²SCAN single point (24 atoms, 48 k-points): 8 s on 4 vCPUs (Intel Xeon 6975P-C).", "Our DFT code, HSE06 single point (24 atoms, 18 k-points): 24 s on 16 vCPUs (AMD EPYC).", "Our DFT code, r²SCAN single point with band energies (24 atoms, 5×5×5 k-mesh, bands at 4 k-points): 8 s on 4 vCPUs (AMD EPYC 9R45).", "Our DFT code, r²SCAN DFPT Γ-point phonons, permittivity and Born charges with their ground state (24 atoms, 48 k-points, further k-points of its own for the field's response): 49 s on 16 vCPUs (AMD EPYC).", "pydefect, finite-size charge corrections, 21 runs: 2 to 3 s each on 4 vCPUs (AMD EPYC), summing to 52 s.", "Its runs, timed or not, include those on the perfect crystal, and any on an element, but not those behind its hull of competing phases."]}}